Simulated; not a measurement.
{"step": "CHCCH* → CHCC* + H*", "face": "ε-TaN(10-11)", "about": "Part of a network of reactions for the thermal atomic layer deposition of TaN on itself. The slab was cut from the crystal at rev-vdW-DF2's lattice (a = 5.210, c = 2.913 Å), and is 9.2 Å thick, with its lowest 58% of atoms held and N outermost. In rev-vdW-DF2 it had the lowest surface energy of 12 endings with the film's own formula, of 4 low-index faces that aren't polar, each in its smallest cell. In rev-vdW-DF2's tests of this slab with Cl, CO and an adatom, a finer k-mesh than the energies' moved an energy of adsorption by up to 0.02 eV (0.7%), a wider cell (where the site was the same) by 0.006 eV (0.3%), and more held layers by 0.03 eV (1.1%), where the percentages are of those energies' mean size. Vibrations are taken on a rigid slab, so by the reduced mass the stretch of a bond to one of its N, other than H's, can be a quarter or more too low. The film is taken to be this form of the crystal, though it may grow in another, or be amorphous.", "method": "Plane-wave PAW DFT in our DFT code. rev-vdW-DF2 made the structures and vibrations, from starts that learned potentials proposed, and r²SCAN+rVV10, optB88-vdW and RPBE are single points on those structures. optB88-vdW is close kin to rev-vdW-DF2, so their agreement shows little, and RPBE has no dispersion, so it binds large fragments too weakly. A star marks what is adsorbed. Each fragment is alone in its cell on a clean face, where a film that grows is crowded and rough. Energies are electronic, with no zero-point energy unless they say so. The slab is Ta48N48, with its lowest 56 atoms held, in a cell of 1.12 nm² by 25 Å, with a dipole correction. Its k-mesh is 2×2 shifted for structures and 3×3 shifted for energies, which are extrapolated from a Gaussian smearing of 0.2 eV. Each energy had a search for lower electronic states. rev-vdW-DF2's also tested for a magnet, and the other methods have spin only where it found one. Wavenumbers are with the slab held still, so by the reduced mass the stretch of a bond to one of its atoms is too low, by up to about half where that atom is much the lighter. Reactants and products are each at their lowest found, and apart, from runs that aren't among those timed here. Atoms count as bonded within 1.22 times the sum of their covalent radii plus 0.1 Å, and hollows of different stacking aren't told apart.", "search": "The learned potential PET-MAD began 18 scans and 40 guesses with the bonds half made, and refined the lowest, which it also tried at 24 other places. Another learned potential climbed from 32 copies of the lowest tops. DFT tried 4 of the lowest paths, and a lower one may exist. Moves between sites and conformers are taken to be faster than the step. One calculator jumped between all these structures, which is the likely cause of any warning on its trajectory's energy.", "known_errors": ["Against 15 barriers of small molecules on Ru, Rh, Ir and NiAl, derived from measurements (three are those of functionals that match molecular beams, one of them RPBE), the mean absolute error was 0.41 eV (46% of the mean size) in rev-vdW-DF2, 0.50 (55%) in r²SCAN+rVV10, 0.35 (39%) in optB88-vdW and 0.16 (18%) in RPBE. On average rev-vdW-DF2 put the 7 from the gas 0.56 eV (77%) too low, the 5 splittings on the surface 0.29 eV (31%) too low and the 3 recombinations 0.28 eV (22%) too high. In rev-vdW-DF2, 29 differences between them of over 0.2 eV (0.87 on average) were 58% off, and 86% had the right sign. So rev-vdW-DF2 missed our pass mark (0.2 eV and 25%, with differences under 50% off and 85% right in sign). RPBE met it. Trends between faces are barely tested. No measured case had a halogen, a precursor or a large ligand, or was on Mo or a silicide.", "A random 162 steps were searched again on PET-MAD alone, about three times as hard and from another seed. In rev-vdW-DF2 its top was over 0.1 eV lower (about 14% of a typical barrier) in 24, and that much higher in 11. Only 10 of the lower ones were converged saddles that lead to the products, and those were at most 0.5 eV lower.", "As a test of the program alone, VASP made r²SCAN+rVV10 single points on the same structures for 1099 steps of smaller fragments without spin. Its barriers differed from our DFT code's by a mean 0.004 eV (0.6% of their mean size), and by at most 0.03."], "outcome": "The top is a saddle that was converged on DFT's forces, with a negative curvature along its mode. DFT relaxations from its two sides gave the structures before and after it. Those could stop at 0.05 eV/Å, so either may be a shelf and no true minimum.", "top_above_the_reactants_eV": {"rev-vdW-DF2": 0.91, "r²SCAN+rVV10": 0.87, "optB88-vdW": 0.8, "RPBE": 0.87, "range": "0.11 eV, 13% of their mean size (0.11 eV without RPBE)"}, "reaction_energy_eV": {"rev-vdW-DF2": -0.18, "r²SCAN+rVV10": -0.25, "optB88-vdW": -0.32, "RPBE": -0.21, "range": "0.14 eV, 58% of their mean size (0.14 eV without RPBE)", "signs": "agree"}, "rates": {"about": "By transition-state theory, at kT/h over the highest in free energy of the top and the two sides, with no tunnelling, diffusion or count of equivalent paths. Where two fragments meet, a constant is per site, and is to be multiplied by both coverages. The adsorbate's atoms vibrate harmonically on a rigid slab, with imaginary modes and those under 50 cm⁻¹ raised to that, which understates the entropy of what is loosely bound.", "°C": [200, 300, 400], "forward": {"rev-vdW-DF2_zero_point_change_to_the_top_eV": -0.18, "rev-vdW-DF2_prefactor_over_the_top_at_300_°C_per_s": "3.7e+13", "log10_rate_constant_per_s": {"rev-vdW-DF2": [5.7, 7.2, 8.2], "r²SCAN+rVV10": [6.1, 7.5, 8.5], "optB88-vdW": [6.9, 8.1, 9.0], "RPBE": [6.1, 7.5, 8.5], "range": [1.2, 0.9, 0.8], "range_without_RPBE": [1.2, 0.9, 0.8]}}, "backward": {"rev-vdW-DF2_zero_point_change_to_the_top_eV": -0.05, "rev-vdW-DF2_prefactor_over_the_top_at_300_°C_per_s": "7.8e+12", "log10_rate_constant_per_s": {"rev-vdW-DF2": [1.8, 3.8, 5.2], "r²SCAN+rVV10": [1.4, 3.5, 4.9], "optB88-vdW": [1.5, 3.5, 5.0], "RPBE": [1.9, 3.9, 5.2], "range": [0.5, 0.4, 0.3], "range_without_RPBE": [0.4, 0.3, 0.3]}}}, "in_rev-vdW-DF2": {"apart": {"CHCCH*": "C to 2 Ta; C to 3 Ta; C to 1 N and 2 Ta", "CHCC*": "C to 3 Ta; C to 2 Ta; C to 1 Ta", "H*": "H to 2 Ta"}, "along_the_path": {"before": {"eV_against_the_top_on_the_structures_mesh": -0.77, "parting_C1–H2_Å": 1.1, "bonded": "C to 2 Ta; C to 3 Ta; C to 1 Ta"}, "top": {"eV_against_the_top_on_the_structures_mesh": 0.0, "parting_C1–H2_Å": 1.63, "bonded": "C to 3 Ta; H to 1 Ta; C to 2 Ta; C to 1 Ta"}, "after": {"eV_against_the_top_on_the_structures_mesh": -0.26, "parting_C1–H2_Å": 2.46, "bonded": "C to 3 Ta; H to 1 Ta; C to 2 Ta; C to 1 Ta"}}, "at_the_top": {"bonds_to_the_slab_Å": {"C1–Ta(s)": [2.11, 2.36, 2.56], "H2–Ta(s)": [1.86], "C3–Ta(s)": [2.6, 2.6], "C4–Ta(s)": [2.21]}, "own_bonds_Å": {"C1–C3": 1.34, "C3–C4": 1.32, "C4–H5": 1.09}, "bader_charge_e": -1.54, "bader_charges_e": {"C1": -0.68, "H2": -0.22, "C3": -0.46, "C4": -0.26, "H5": 0.09}, "work_function_eV": {"clean": 4.28, "with_it": 4.48}, "d_band_centre_of_the_bonded_atoms_when_clean_eV": 0.9, "largest_move_of_a_slab_atom_Å": 0.23, "wavenumbers_cm-1": "776i 192 279 282 306 440 477 531 557 634 908 1143 1602 1716 3095", "structure_Å": "C1 0.00 0.00 0.59; H2 -0.08 1.44 1.36; C3 -0.18 -1.21 1.16; C4 -0.24 -2.46 1.58; H5 -0.35 -2.80 2.61; Ta(s) 1.66 -0.69 -1.23; Ta(s) -1.79 -0.64 -0.80; Ta(s) 0.29 1.83 -0.42; Ta(s) 0.33 -3.23 -0.41"}}, "run_times": ["a search for a fragment's poses with the learned potential PET-MAD (101 atoms): 577 s on 16 vCPUs (Intel Xeon).", "a search for a step's saddles with the learned potential PET-MAD (101 atoms): 605 s on 16 vCPUs (Intel Xeon).", "rev-vdW-DF2 search for a saddle and its ends in our DFT code, with the learned potential PET-MAD choosing the steps, 2 runs (101 atoms): 920 to 1,335 s each on 16 vCPUs (AMD EPYC, Intel Xeon).", "rev-vdW-DF2 relaxation of a slab in our DFT code (96 atoms): 72 s on 16 vCPUs (AMD EPYC).", "rev-vdW-DF2 single point on a slab in our DFT code, with a search for lower electronic states, 3 runs (96 to 101 atoms): 51 to 1,028 s each on 16 vCPUs (Intel Xeon).", "r²SCAN+rVV10 single point on a slab in our DFT code, with a search for lower electronic states, 2 runs (96 to 101 atoms): 331 to 514 s each on 16 vCPUs (AMD EPYC, Intel Xeon).", "optB88-vdW single point on a slab in our DFT code, with a search for lower electronic states, 2 runs (96 to 101 atoms): 78 to 110 s each on 16 vCPUs (AMD EPYC).", "RPBE single point on a slab in our DFT code, with a search for lower electronic states, 2 runs (96 to 101 atoms): 63 to 153 s each on 16 vCPUs (AMD EPYC, Intel Xeon).", "searches for saddles and their ends with a learned potential, and not DFT (101 atoms): 28 s on one shared H100.", "rev-vdW-DF2 force constants of an adsorbate by finite differences in our DFT code (101 atoms): 1,074 s on 16 vCPUs (AMD EPYC)."]}